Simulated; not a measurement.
{"series": "Exchange of X in TaX5 with NH3, in the gas", "what_changes": "the ligand X", "about": "These values are gathered from the members' own records, and the series may have further members that aren't given here. A pair of members is compared in the methods that have both. The methods disagree on it if two put it in opposite orders, each by more than any stated margin, and it's otherwise too close to tell if one is within that margin. Signs are counted likewise. A percentage is null where the mean size is within the margin. Agreement between methods doesn't show that they're right.", "quantities": [{"quantity": "the reaction's enthalpy at 298 K, in kJ/mol", "methods_and_checks": ["Single points, in Gaussian bases, on PBE0-D3(BJ) structures, with shared vibrational and spin–orbit terms. CCSD(T) is in a triple-zeta basis, with MP2's correction to quadruple zeta. A member may never have been made. The check that follows covers only the members that are marked as within it. On 30 measured exchange enthalpies (nearly all the mean, per ligand, of replacing all of a centre's halides, methyls or hydrides with HF or water), ωB97M-V is off by a mean of 5 kJ/mol (11%), and passes the marks that were set beforehand."], "members": [{"member": "TaH5 (X = H)", "ωB97M-V": -138.6, "PBE0-D3(BJ)": -141.4, "r²SCAN-D4": -150.8, "ωB97M(2)": -148.4, "CCSD(T)": -150.3}, {"member": "TaMe5 (X = Me)", "ωB97M-V": -112.0, "PBE0-D3(BJ)": -106.9, "r²SCAN-D4": -109.9, "ωB97M(2)": -113.5, "CCSD(T)": -114.7}, {"member": "TaEt5 (X = Et)", "ωB97M-V": -109.7, "PBE0-D3(BJ)": -110.3, "r²SCAN-D4": -116.3, "ωB97M(2)": -108.5, "CCSD(T)": -112.2}, {"member": "TaF5 (X = F)", "ωB97M-V": 52.9, "PBE0-D3(BJ)": 51.0, "r²SCAN-D4": 60.9, "ωB97M(2)": 51.3, "CCSD(T)": 52.6}, {"member": "TaCl5 (X = Cl)", "ωB97M-V": 11.5, "PBE0-D3(BJ)": 18.6, "r²SCAN-D4": 19.6, "ωB97M(2)": 12.5, "CCSD(T)": 11.2}, {"member": "TaBr5 (X = Br)", "ωB97M-V": 10.2, "PBE0-D3(BJ)": 21.5, "r²SCAN-D4": 19.4, "ωB97M(2)": 19.1, "CCSD(T)": 14.7}, {"member": "TaI5 (X = I)", "ωB97M-V": 3.3, "PBE0-D3(BJ)": 20.4, "r²SCAN-D4": 13.5, "ωB97M(2)": 21.3, "CCSD(T)": 16.3}, {"member": "Ta(NMe2)5 (X = NMe2, dimethylamido)", "ωB97M-V": -4.3, "PBE0-D3(BJ)": -4.9, "r²SCAN-D4": -4.4, "ωB97M(2)": -0.9}, {"member": "Ta(NEtMe)5 (X = NEtMe, ethylmethylamido)", "ωB97M-V": -5.2, "PBE0-D3(BJ)": -7.8, "r²SCAN-D4": -8.0, "ωB97M(2)": -0.6}, {"member": "Ta(NEt2)5 (X = NEt2, diethylamido)", "ωB97M-V": -6.3, "PBE0-D3(BJ)": -8.7, "r²SCAN-D4": -10.6, "ωB97M(2)": -3.6}, {"member": "Ta(OMe)5 (X = OMe, methoxo)", "ωB97M-V": 45.9, "PBE0-D3(BJ)": 43.1, "r²SCAN-D4": 48.9, "ωB97M(2)": 47.4, "CCSD(T)": 48.6}, {"member": "Ta(OEt)5 (X = OEt, ethoxo)", "ωB97M-V": 49.7, "PBE0-D3(BJ)": 46.7, "r²SCAN-D4": 51.8, "ωB97M(2)": 52.1, "CCSD(T)": 53.4}, {"member": "Ta(OtBu)5 (X = OtBu, tert-butoxo)", "ωB97M-V": 44.1, "PBE0-D3(BJ)": 40.2, "r²SCAN-D4": 40.8, "ωB97M(2)": 43.9}], "agreement": {"margin": 4.0, "all methods": {"on_each_member's_sign": {"agree": 9, "disagree": 0, "too_close_to_tell": 4}, "on_each_pair's_order": {"agree": 67, "disagree": 2, "too_close_to_tell": 9}}, "PBE0-D3(BJ) against ωB97M-V": {"on_each_member's_sign": {"agree": 12, "disagree": 0, "too_close_to_tell": 1}, "on_each_pair's_order": {"agree": 68, "disagree": 0, "too_close_to_tell": 10}, "mean_difference": 1.54, "mean_absolute_difference_as_percent_of_the_mean_size": 10.3, "mean_absolute_difference_in_changes_between_members_as_percent_of_their_mean_size": 9.6}, "r²SCAN-D4 against ωB97M-V": {"on_each_member's_sign": {"agree": 12, "disagree": 0, "too_close_to_tell": 1}, "on_each_pair's_order": {"agree": 70, "disagree": 0, "too_close_to_tell": 8}, "mean_difference": 1.03, "mean_absolute_difference_as_percent_of_the_mean_size": 12.1, "mean_absolute_difference_in_changes_between_members_as_percent_of_their_mean_size": 11.2}, "ωB97M(2) against ωB97M-V": {"on_each_member's_sign": {"agree": 9, "disagree": 0, "too_close_to_tell": 4}, "on_each_pair's_order": {"agree": 67, "disagree": 1, "too_close_to_tell": 10}, "mean_difference": 2.35, "mean_absolute_difference_as_percent_of_the_mean_size": 9.6, "mean_absolute_difference_in_changes_between_members_as_percent_of_their_mean_size": 9.3}, "CCSD(T) against ωB97M-V": {"on_each_member's_sign": {"agree": 8, "disagree": 0, "too_close_to_tell": 1}, "on_each_pair's_order": {"agree": 29, "disagree": 1, "too_close_to_tell": 6}, "mean_difference": 0.711, "mean_absolute_difference_as_percent_of_the_mean_size": 7.8, "mean_absolute_difference_in_changes_between_members_as_percent_of_their_mean_size": 8.6}}}, {"quantity": "the saddle point's enthalpy over the separate reactants at 298 K, in kJ/mol", "methods_and_checks": ["Single points, in Gaussian bases, on PBE0-D3(BJ) structures, with shared vibrational and spin–orbit terms. CCSD(T) is in a triple-zeta basis, with MP2's correction to quadruple zeta. A member may never have been made. The check that follows covers only the members that are marked as within it. A check on 9 measured activation energies (of β-hydride elimination from alkyls of B, Al and Ga, and of the decay of SiH4, Si2H6 and GeH4) missed its marks, as only 5 gave a saddle in PBE0. With ωB97M-V added for such saddles, 9 of the same cases give one, and ωB97M-V is off by a mean of 10 kJ/mol (6.3%), and most on Si2H6, whose saddle lies under its products. Its changes between like molecules are 83% off, and too few are clear for a verdict. Any complex of the two reactants isn't calculated here. Where a Lewis acid meets a base such as NH3 or H2O, the barrier from their complex can be higher by 100 kJ/mol or more."], "members": [{"member": "TaH5 (X = H)", "note": "PBE0-D3(BJ) gave no saddle here that could be followed down to both sides, so for this barrier the structures and vibrations of the saddle and the reactants are ωB97M-V's. The saddle lies below the separate reactants, which first bind to each other.", "ωB97M-V": -31.2, "PBE0-D3(BJ)": -48.9, "r²SCAN-D4": -52.9, "ωB97M(2)": -40.6, "CCSD(T)": -36.6}, {"member": "TaMe5 (X = Me)", "ωB97M-V": 35.2, "PBE0-D3(BJ)": 29.5, "r²SCAN-D4": 26.9, "ωB97M(2)": 32.8, "CCSD(T)": 33.2}, {"member": "TaEt5 (X = Et)", "ωB97M-V": 39.9, "PBE0-D3(BJ)": 30.6, "r²SCAN-D4": 29.5, "ωB97M(2)": 42.0, "CCSD(T)": 39.3}, {"member": "TaF5 (X = F)", "note": "In enthalpy the saddle lies below the separate products, so parting those takes more than this barrier.", "ωB97M-V": 43.4, "PBE0-D3(BJ)": 39.9, "r²SCAN-D4": 45.3, "ωB97M(2)": 41.8, "CCSD(T)": 45.5}, {"member": "TaCl5 (X = Cl)", "ωB97M-V": 23.8, "PBE0-D3(BJ)": 22.3, "r²SCAN-D4": 20.9, "ωB97M(2)": 23.3, "CCSD(T)": 24.0}, {"member": "TaBr5 (X = Br)", "ωB97M-V": 27.4, "PBE0-D3(BJ)": 24.4, "r²SCAN-D4": 21.5, "ωB97M(2)": 31.2, "CCSD(T)": 27.0}, {"member": "TaI5 (X = I)", "note": "PBE0-D3(BJ) gave no saddle here that could be followed down to both sides, so for this barrier the structures and vibrations of the saddle and the reactants are ωB97M-V's.", "ωB97M-V": 27.6, "PBE0-D3(BJ)": 23.0, "r²SCAN-D4": 19.3, "ωB97M(2)": 34.1, "CCSD(T)": 29.9}, {"member": "Ta(NMe2)5 (X = NMe2, dimethylamido)", "ωB97M-V": 20.2, "PBE0-D3(BJ)": 15.8, "r²SCAN-D4": 16.3, "ωB97M(2)": 16.4}, {"member": "Ta(NEtMe)5 (X = NEtMe, ethylmethylamido)", "ωB97M-V": 24.2, "PBE0-D3(BJ)": 21.9, "r²SCAN-D4": 18.9, "ωB97M(2)": 24.9}, {"member": "Ta(NEt2)5 (X = NEt2, diethylamido)", "ωB97M-V": 32.3, "PBE0-D3(BJ)": 30.8, "r²SCAN-D4": 28.8, "ωB97M(2)": 31.7}, {"member": "Ta(OMe)5 (X = OMe, methoxo)", "note": "In enthalpy the saddle lies below the separate products, so parting those takes more than this barrier.", "ωB97M-V": 11.6, "PBE0-D3(BJ)": 8.1, "r²SCAN-D4": 6.1, "ωB97M(2)": 11.7, "CCSD(T)": 11.4}, {"member": "Ta(OEt)5 (X = OEt, ethoxo)", "note": "In enthalpy the saddle lies below the separate products, so parting those takes more than this barrier.", "ωB97M-V": 12.3, "PBE0-D3(BJ)": 8.9, "r²SCAN-D4": 7.8, "ωB97M(2)": 12.9}, {"member": "Ta(OtBu)5 (X = OtBu, tert-butoxo)", "note": "In enthalpy the saddle lies below the separate products, so parting those takes more than this barrier.", "ωB97M-V": 13.9, "PBE0-D3(BJ)": 10.9, "r²SCAN-D4": 10.7, "ωB97M(2)": 14.9}], "agreement": {"margin": 4.0, "all methods": {"on_each_member's_sign": {"agree": 13, "disagree": 0}, "on_each_pair's_order": {"agree": 56, "disagree": 0, "too_close_to_tell": 22}}, "PBE0-D3(BJ) against ωB97M-V": {"on_each_member's_sign": {"agree": 13, "disagree": 0}, "on_each_pair's_order": {"agree": 63, "disagree": 0, "too_close_to_tell": 15}, "mean_difference": -4.88, "mean_absolute_difference_as_percent_of_the_mean_size": 18.5, "mean_absolute_difference_in_changes_between_members_as_percent_of_their_mean_size": 20.9}, "r²SCAN-D4 against ωB97M-V": {"on_each_member's_sign": {"agree": 13, "disagree": 0}, "on_each_pair's_order": {"agree": 62, "disagree": 0, "too_close_to_tell": 16}, "mean_difference": -6.27, "mean_absolute_difference_as_percent_of_the_mean_size": 24.9, "mean_absolute_difference_in_changes_between_members_as_percent_of_their_mean_size": 29.0}, "ωB97M(2) against ωB97M-V": {"on_each_member's_sign": {"agree": 13, "disagree": 0}, "on_each_pair's_order": {"agree": 59, "disagree": 0, "too_close_to_tell": 19}, "mean_difference": -0.269, "mean_absolute_difference_as_percent_of_the_mean_size": 9.7, "mean_absolute_difference_in_changes_between_members_as_percent_of_their_mean_size": 21.6}, "CCSD(T) against ωB97M-V": {"on_each_member's_sign": {"agree": 8, "disagree": 0}, "on_each_pair's_order": {"agree": 23, "disagree": 0, "too_close_to_tell": 5}, "mean_difference": -0.5, "mean_absolute_difference_as_percent_of_the_mean_size": 5.5, "mean_absolute_difference_in_changes_between_members_as_percent_of_their_mean_size": 11.0}}}]}